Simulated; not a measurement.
{"subject": "Segregation of Mo in place of Si to the (103)[010] symmetric tilt boundary of MoSi2 (C11b)", "series": ["Guests in place of Si at the (103)[010] symmetric tilt boundary of MoSi2 (C11b), in which the guest changes", "Mo in place of Si at the grain boundaries of MoSi2 (C11b), in which the boundary changes"], "method": "Plane-wave PAW r²SCAN, at a cutoff of 450 eV, with no spin–orbit coupling, zero-point energy or entropy. The periodic cell has 180 sites and one guest for every 0.99 nm² of the boundary, 10.1 Å from its images. Its size is fixed, and its second boundary, whose atoms are held, is 12.1 Å away. The learned potential PET-MAD proposed forms at the boundary from 36 starts. r²SCAN relaxed 4 of those forms, mostly the likeliest to be lowest. The perfect crystal, in a cell of 81 sites, was searched likewise. A guest beside a vacancy wasn't tried, and a large one may lie lower there. Relaxations ran to 0.015 eV/Å, looser than the program's default, on 4 k-points with a Gaussian smearing of 0.25 eV. Each energy is a single point on 24 k-points, at a smearing of 0.15 eV, with a search for lower electronic states, extrapolated to no smearing. In those the program solves a few k-points and interpolates to the rest, which isn't its default, and the search's trials take a coarser mesh. The other cells' meshes are about as dense. The other methods are such single points on r²SCAN's lowest structures, scaled to their own volume of MoSi2: PBEsol (300 eV, lengths × 0.9978) and RPBE (300 eV, lengths × 1.0101). Neighbours are an element's atoms up to 1.25 times as far as its nearest. A segregation energy is a form's energy less that of the guest's lowest form in the perfect crystal, so a negative one means that the boundary binds it. The perfect crystal's lowest form was also relaxed in r²SCAN in a cell of 432 sites. That changes its lowest energy by -0.07 eV in r²SCAN, -0.08 eV in PBEsol and -0.06 eV in RPBE, and the segregation energies count from there. Whether the guest would dissolve or precipitate isn't tested.", "known_errors": "In our tests on 6 cases in conducting compounds, twice the area moved the lowest segregation energy by 0.03 eV on average (3% of the mean size, and at most 0.05 eV), and the change in the work of separation by 0.02 eV on average (2% of the mean size, and at most 0.03 eV). Harder searches on other potentials found a form over 0.05 eV lower, in the bulk or at the boundary, in 1 of 20 random cases, and on the faces in 1 of 20. The wider cells were of NiAl, RuAl and TiN, the searches were in those, ZrN and TaN, and neither had a silicide or an antisite. In MoSi2 and WSi2 a defect's energy can converge slowly with the cell's size. So a weak binding's sign may differ at a lower coverage. ", "lab_check": "Too few measurements could be compared to pass or fail our segregation energies in conducting compounds. Against the only one, a loosely measured free energy in NiAl, r²SCAN bound the guest too strongly, by 438% of the measured size.", "clean_boundary": {"method": "r²SCAN", "crystal": "C11b", "disorientation_deg": 78.4, "energy_J_m2": 0.788, "excess_volume_A": -0.0, "work_of_separation_J_m2": 4.03, "roomiest_hole_radius_A": 1.75, "roomiest_hole_radius_in_the_bulk_A": 1.73, "repeat_in_coincidence_cells": 1, "found_by": "A search of 3,470 trials on interatomic potentials, ranked by the learned PET-MAD, varied the grains' slide, the boundary's number of atoms and its repeat, at the crystal's composition. r²SCAN relaxed the lowest candidates, and this is the lowest of those that ended soundly, or the simplest that ties with it."}, "in_the_perfect_crystal": [{"form": "in place of Si", "r²SCAN": {"site_without_the_guest": {"neighbours": "9 Si at a mean 2.88 Å and 5 Mo at a mean 2.60 Å", "Voronoi_volume_A3": 13.4}, "guest_to_neighbours_A": {"Mo": [2.56, 2.67, 2.67, 2.67, 2.67], "Si": [2.65, 2.65, 2.65, 2.65, 2.67, 3.18, 3.18, 3.19, 3.19]}, "guest_Voronoi_volume_A3": 13.9, "largest_move_of_the_host_A": 0.06, "guest_Bader_charge_e": 0.44, "guest_Hirshfeld_moment_muB": 0.85}, "PBEsol": {"guest_Hirshfeld_moment_muB": 0.55}, "RPBE": {"guest_Hirshfeld_moment_muB": 0.68}}], "at_the_boundary": [{"form": "in place of Si, on the plane", "such_places_per_nm2": 5.04, "r²SCAN": {"site_without_the_guest": {"neighbours": "6 Si at a mean 2.82 Å and 6 Mo at a mean 2.60 Å", "Voronoi_volume_A3": 13.4}, "guest_to_neighbours_A": {"Si": [2.49, 2.62, 2.71, 2.71, 2.97, 3.07, 3.07], "Mo": [2.56, 2.56, 2.67, 2.76, 2.76, 2.85]}, "guest_Voronoi_volume_A3": 13.9, "largest_move_of_the_host_A": 0.13, "guest_Bader_charge_e": 0.38, "guest_Hirshfeld_moment_muB": 0.0, "segregation_energy_eV": -1.57}, "PBEsol": {"guest_Hirshfeld_moment_muB": 0.0}, "RPBE": {"guest_Hirshfeld_moment_muB": 0.0}}, {"form": "in place of Si, on the plane", "such_places_per_nm2": 5.04, "r²SCAN": {"site_without_the_guest": {"neighbours": "4 Mo at a mean 2.61 Å and 10 Si at a mean 2.85 Å", "Voronoi_volume_A3": 13.5}, "guest_to_neighbours_A": {"Mo": [2.53, 2.53, 2.8, 2.8], "Si": [2.55, 2.55, 2.69, 2.69, 2.7, 2.7, 3.12, 3.12]}, "guest_Voronoi_volume_A3": 13.9, "largest_move_of_the_host_A": 0.11, "guest_Bader_charge_e": 0.34, "guest_Hirshfeld_moment_muB": 0.0, "segregation_energy_eV": -1.15}}, {"form": "in place of Si, 2.0 Å from the plane", "such_places_per_nm2": 10.09, "r²SCAN": {"site_without_the_guest": {"neighbours": "8 Si at a mean 2.83 Å and 5 Mo at a mean 2.61 Å", "Voronoi_volume_A3": 13.3}, "guest_off_that_site_A": 0.36, "guest_to_neighbours_A": {"Si": [2.49, 2.5, 2.65, 2.77, 2.79, 2.81], "Mo": [2.49, 2.52, 2.77, 2.83, 2.87]}, "guest_Voronoi_volume_A3": 13.7, "largest_move_of_the_host_A": 0.17, "guest_Bader_charge_e": 0.32, "guest_Hirshfeld_moment_muB": 0.0, "segregation_energy_eV": -0.92}}, {"form": "in place of Si, 2.0 Å from the plane", "such_places_per_nm2": 10.09, "r²SCAN": {"site_without_the_guest": {"neighbours": "9 Si at a mean 2.87 Å and 5 Mo at a mean 2.61 Å", "Voronoi_volume_A3": 13.3}, "guest_to_neighbours_A": {"Mo": [2.55, 2.55, 2.63, 2.74, 2.75], "Si": [2.6, 2.6, 2.62, 2.76, 2.76, 2.97, 3.19, 3.2]}, "guest_Voronoi_volume_A3": 13.9, "largest_move_of_the_host_A": 0.13, "guest_Bader_charge_e": 0.39, "guest_Hirshfeld_moment_muB": 0.0, "segregation_energy_eV": -0.32}}], "lowest_form": {"segregation_energy_eV": {"r²SCAN": -1.57, "PBEsol": -1.61, "RPBE": -1.52}, "agreement": "The methods agree on the sign. In r²SCAN, PBEsol and RPBE the boundary binds the guest. They span 0.09 eV, or 6% of the largest."}, "cohesion": {"method": "The cell is parted at the weakest cut that was found for the clean boundary (others may be as weak) by 13 Å of vacuum, with a dipole correction, and relaxed. The change in the work of separation is the guest's energy on the faces less that in its lowest form at the boundary (Rice and Wang's measure), so a positive one strengthens it and a negative one embrittles it. This is ideal brittle parting, with no plasticity, and it matters only as far as the guest gathers there. r²SCAN relaxed 3 of the potential's forms on the faces.", "lab_check": "Too few measurements could be compared to pass or fail our changes to cohesion in conducting compounds. r²SCAN had the right sign for 0 of 2 guests that mechanical tests find to strengthen NiAl's boundaries, or for 2 of 2 with the guest left where the cut finds it. No other compound was checked.", "with_the_guest_in_its_lowest_form_on_or_just_under_either_face": {"form": "in place of Si, in the outermost plane of a face that ends in Mo and Si", "r²SCAN": {"site_without_the_guest": {"neighbours": "5 Si at a mean 2.89 Å and 4 Mo at a mean 2.61 Å"}, "guest_off_that_site_A": 0.6, "guest_to_neighbours_A": {"Si": [2.49, 2.49, 2.77, 2.98, 3.06, 3.06], "Mo": [2.63, 2.63, 2.97, 2.97]}, "largest_move_of_the_host_A": 0.37, "guest_Bader_charge_e": 0.32, "guest_Hirshfeld_moment_muB": 0.0, "change_in_work_function_eV": -0.12, "segregation_energy_eV": -2.48}, "PBEsol": {"guest_Hirshfeld_moment_muB": 0.0}, "RPBE": {"guest_Hirshfeld_moment_muB": 0.0}, "change_in_work_of_separation_eV_per_guest": {"r²SCAN": -0.9, "PBEsol": -0.72, "RPBE": -0.76}, "at_this_coverage": {"r²SCAN": {"J_m2": -0.15, "percent_of_the_clean_work": -3.6}}, "agreement": "The methods agree on the sign. In r²SCAN, PBEsol and RPBE it lowers the work of separation of the boundary. They span 0.18 eV, or 20% of the largest."}, "with_the_guest_left_where_that_cut_finds_it": "the same form"}, "structure": {"about": "The lowest form at the boundary, relaxed in r²SCAN, in Å, from the guest outwards. The boundary is normal to z.", "cell": [[8.004, 6.192, 0.0], [-8.004, 6.192, 0.0], [0.0, 0.0, 24.246]], "atoms": "Mo 0.00 0.00 0.00; Si -1.39 2.07 0.00; Mo -1.43 0.26 2.11; Mo -1.43 0.26 -2.11; Si 1.76 1.94 0.00; Mo -1.40 -2.28 0.00; Si 0.22 -1.80 2.01; Si 0.22 -1.80 -2.02; Mo 1.82 0.26 2.07; Mo 1.81 0.26 -2.07; Mo 1.79 -2.22 0.00; Si -2.96 -0.23 0.00; Si 0.22 2.30 2.01; Si 0.21 2.30 -2.02; Si 3.36 -0.20 0.00; Mo 0.21 4.02 0.00; Si -3.01 -1.81 2.04; Si -3.01 -1.81 -2.04; Si 0.20 0.67 4.07; Si 0.20 0.67 -4.07; Si 0.20 -4.27 0.00; Si -3.02 2.32 2.03; Si -3.02 2.32 -2.04; Si 3.40 -1.79 2.03; Si 3.40 -1.79 -2.03; Si -1.41 -1.41 4.08; Si -1.41 -1.41 -4.08; Si 3.40 2.31 -2.03; Si 3.41 2.31 2.02; Si -1.40 -3.89 2.02; Si -1.41 -3.89 -2.03; Si 1.80 -1.40 4.07; Si 1.80 -1.40 -4.08; Si 1.80 -3.88 -2.02; Si 1.80 -3.88 2.02; Si -4.60 1.94 0.00; Mo -4.59 0.26 2.03; Mo -4.59 0.26 -2.03; Si -1.40 4.41 2.02; Si -1.40 4.41 -2.03; Mo -1.40 2.73 4.04; Mo -1.40 2.73 -4.05; Mo -4.60 -2.23 0.00; Si -3.02 0.69 4.06; Si -3.03 0.69 -4.06; Si 1.81 4.40 2.02; Si 1.81 4.40 -2.02; Mo 1.80 2.73 4.05; Mo 1.80 2.73 -4.05; Mo 0.20 -3.45 4.04; Mo 0.19 -3.45 -4.04; Si 3.41 0.69 4.04; Si 3.41 0.69 -4.05; Si 4.98 1.92 0.00; Mo 5.00 0.26 -2.03; Mo 5.00 0.25 2.03; Mo 5.00 -2.22 0.00; Mo -3.00 -3.47 4.05; Mo -3.00 -3.47 -4.05; Mo 0.20 -0.98 6.08; Mo 0.20 -0.98 -6.08; Si -6.19 -0.20 0.00; Mo 0.21 -5.93 2.04; Mo 0.20 -5.93 -2.04; Si 0.20 4.78 4.06; Si 0.20 4.78 -4.06; Si -4.60 -1.41 4.06; Si -4.61 -1.41 -4.07; Mo 3.39 -3.46 -4.05; Mo 3.39 -3.46 4.05; Si -1.40 1.07 6.09; Si -1.41 1.07 -6.09; Si 1.80 1.08 6.09; Si 1.80 1.08 -6.09; Si 5.00 -1.40 -4.06; Si 5.00 -1.40 4.06; Si 6.60 -0.19 0.00; Si 0.20 3.16 6.05; Si 0.20 3.16 -6.06; Mo -3.01 -0.98 6.08; Mo -3.01 -0.98 -6.08; Si -1.40 -3.04 6.06; Si -1.41 -3.04 -6.06; Si 1.80 -3.03 6.06; Si 1.79 -3.03 -6.06; Mo 3.40 -0.98 6.07; Mo 3.40 -0.98 -6.08; Si -6.20 0.68 4.04; Si -6.20 0.68 -4.04; Si -3.00 3.16 6.05; Si -3.01 3.16 -6.05; Si 3.40 3.16 6.05; Si 3.40 3.16 -6.06; Si -4.61 1.08 6.09; Si -4.61 1.08 -6.09; Si 6.60 0.68 -4.04; Si 6.60 0.68 4.04; Si 0.20 -5.12 6.08; Si 5.00 1.07 -6.09; Si 5.00 1.07 6.08; Si 0.20 -5.12 -6.08; Si -1.40 -0.55 8.08; Si -1.41 -0.55 -8.08; Mo 0.20 1.50 8.09; Mo 0.19 1.50 -8.09; Si 1.80 -0.55 8.08; Si 1.80 -0.55 -8.08; Si 0.20 -2.64 8.10; Si 0.19 -2.64 -8.10; Mo -6.20 -0.98 6.07; Mo -6.21 -0.98 -6.07; Mo -3.00 1.50 8.09; Mo -3.01 1.50 -8.09; Mo 3.40 1.50 8.09; Mo 3.40 1.50 -8.09; Si -1.40 3.55 8.10; Si -1.41 3.55 -8.10; Mo 6.60 -0.98 -6.07; Mo 6.60 -0.98 6.07; Si 1.80 3.55 8.10; Si 1.80 3.55 -8.10; Si -3.00 -2.64 8.10; Si -3.01 -2.64 -8.10; Si 3.40 -2.64 8.10; Si 3.40 -2.64 -8.10; Si -4.61 -0.56 8.08; Si -4.61 -0.55 -8.08; Mo -1.40 -4.69 8.09; Mo -1.41 -4.69 -8.09; Si 5.00 -0.56 8.07; Si 5.00 -0.56 -8.08; Mo 1.80 -4.69 8.09; Mo 1.79 -4.69 -8.09; Si 0.20 5.64 8.07; Si 0.19 5.64 -8.08; Si 0.20 -0.16 10.11; Si 0.19 -0.16 -10.11; Si -1.40 1.92 10.11; Si -1.41 1.92 -10.11; Mo -1.40 -2.22 10.11; Mo -1.41 -2.22 -10.11; Si 1.80 1.92 10.11; Si 1.80 1.92 -10.11; Mo 1.80 -2.22 10.10; Mo 1.79 -2.22 -10.11; Si -3.00 -0.16 10.11; Si -3.01 -0.16 -10.11; Si 3.40 -0.16 10.11; Si 3.40 -0.16 -10.11; Mo 0.20 3.98 10.10; Mo 0.19 3.98 -10.11; Si 0.20 -4.27 10.11; Si 0.19 -4.27 -10.11; Si -4.61 1.92 10.11; Si -4.61 1.92 -10.11; Mo -4.60 -2.22 10.10; Mo -4.61 -2.22 -10.11; Si 5.00 1.92 10.11; Si 5.00 1.92 -10.11; Mo 5.00 -2.22 -10.11; Mo 5.00 -2.22 10.10; Si -6.21 -0.16 10.10; Si -6.21 -0.16 -10.11; Si 6.60 -0.16 -10.11; Si 6.60 -0.16 10.10; Mo -1.41 0.26 12.12; Si 0.20 -1.74 12.12; Mo 1.80 0.26 12.12; Si 0.20 2.29 12.12; Si -3.01 -1.74 12.12; Si -3.01 2.29 12.12; Si 3.40 -1.74 12.12; Si 3.40 2.28 12.12; Si -1.41 -3.91 12.12; Si 1.80 -3.91 12.12; Mo -4.61 0.26 12.12; Si -1.41 4.45 12.12; Si 1.80 4.45 12.12; Mo 5.00 0.26 12.12; Mo 0.20 -5.93 12.12"}, "run_times": ["relaxations with the learned potential PET-MAD, which propose the guest's sites, 3 runs (81 to 180 atoms): 51 to 169 s each on 16 vCPUs (AMD EPYC, Intel Xeon).", "r²SCAN relaxation, 16 runs (81 to 180 atoms): 65 to 1,062 s each on 8 vCPUs (AMD EPYC, Intel Xeon).", "r²SCAN single point, with a search for lower electronic states, in the DFT code, 3 runs (81 atoms): 231 to 405 s each on 8 vCPUs (AMD EPYC).", "r²SCAN single point, with a search for lower electronic states, in the DFT code, 5 runs (81 to 180 atoms): 239 to 864 s each on 16 vCPUs (AMD EPYC, Intel Xeon).", "PBEsol stresses of the perfect crystal, for its lattice, in the DFT code (3 atoms): 20 s on 16 vCPUs (AMD EPYC).", "PBEsol single point, with a search for lower electronic states, in the DFT code, 4 runs (81 atoms): 78 to 201 s each on 8 vCPUs (AMD EPYC, Intel Xeon).", "RPBE stresses of the perfect crystal, for its lattice, in the DFT code (3 atoms): 19 s on 16 vCPUs (AMD EPYC).", "RPBE single point, with a search for lower electronic states, in the DFT code, 4 runs (81 atoms): 99 to 150 s each on 8 vCPUs (AMD EPYC, Intel Xeon).", "r²SCAN single point, with a search for lower electronic states, in the DFT code, 3 runs (180 atoms): 28 to 53 s each on one H200.", "PBEsol single point, with a search for lower electronic states, in the DFT code (180 atoms): 298 s on 16 vCPUs (AMD EPYC).", "PBEsol single point, with a search for lower electronic states, in the DFT code, 3 runs (180 atoms): 15 to 32 s each on one H200.", "RPBE single point, with a search for lower electronic states, in the DFT code (180 atoms): 326 s on 16 vCPUs (AMD EPYC).", "RPBE single point, with a search for lower electronic states, in the DFT code, 3 runs (180 atoms): 19 to 28 s each on one H200.", "r²SCAN single point, with a search for lower electronic states, in the DFT code, 3 runs (81 to 432 atoms): 16 to 69 s each on one H100.", "rev-vdW-DF2 stresses of the perfect crystal, for its lattice, in the DFT code (3 atoms): 36 s on 16 vCPUs (Intel Xeon).", "rev-vdW-DF2 single point, with a search for lower electronic states, in the DFT code, 2 runs (81 atoms): 112 to 136 s each on 8 vCPUs (AMD EPYC).", "r²SCAN relaxation (432 atoms): 32 s on one H100.", "PBEsol single point, with a search for lower electronic states, in the DFT code, 2 runs (432 atoms): 35 s each on one H100.", "RPBE single point, with a search for lower electronic states, in the DFT code, 2 runs (432 atoms): 29 to 32 s each on one H100.", "rev-vdW-DF2 single point, with a search for lower electronic states, in the DFT code, 2 runs (432 atoms): 34 to 38 s each on one H100."]}